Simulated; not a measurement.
{"formula": "Ba2Pt3AuSn4", "space_group": "P-4m2", "property": "Mössbauer parameters", "of": {"nucleus": "197Au"}, "method": {"name": "r²SCAN", "program": "dft", "known_error": "Those of linear gold(I) were 11 to 38% too small, and those of square-planar gold(III) up to 1.9 mm/s off, most of all where the measured one is near zero."}, "notes": ["Spin–orbit coupling is left out, which can move the gradients at and beside Pt, Au and Sn. In our tests it moved some heavy elements' by next to nothing, and Bi's in Bi₂Se₃ by over half.", "The line was fitted to shifts from −1.47 to +2.45 mm/s, so one outside that range may be further off."], "structure": {"cell": {"a": 4.822, "c": 10.621}, "sites": [["Ba", "2g", 0, 0.5, 0.2467], ["Pt", "1a", 0, 0, 0], ["Pt", "2g", 0, 0.5, 0.6205], ["Au", "1b", 0.5, 0.5, 0], ["Sn", "1c", 0.5, 0.5, 0.5], ["Sn", "1d", 0, 0, 0.5], ["Sn", "2g", 0, 0.5, 0.8748]], "relaxed_in": "r²SCAN", "starting_structure": "a calculated one from the Alexandria database"}, "values": {"sites": {"Au": {"isomer_shift_mm_per_s": null, "quadrupole_splitting_mm_per_s": 0.59, "Vzz_1e21_V_per_m2": 5.6, "asymmetry": 0, "Vzz_axis": "along c"}}}, "ground_state": {"method": "r²SCAN", "program": "dft", "energy_above_hull_meV_per_atom": 15, "magnetic_order": "none"}, "notes_on_the_results": {"notes": ["The parameters are for atoms at rest. Velocities are for the γ ray of 77.3 keV. The splitting has the sign of eQVzz, for the ground level's tabulated quadrupole moment Q of +547 mb (Stone, IAEA, INDC(NDS)-0833, 2021).", "At Au the isomer shift comes out as +3.42 mm/s.", "By Löwdin's projections in the DFT code, Au's d orbitals hold 9.64 electrons, and dxy + dx²−y² − (dxz + dyz)/2 − dz² is −0.01, with z along the axis of Vzz. These counts move charge from anions to cations, so they compare only between sites with like neighbours, and to about 0.03 electron. A positive imbalance makes Vzz more positive, but uneven p orbitals, which aren't counted, often outweigh it.", "The isomer shift is against a source in Pt, from the density at the nucleus by a straight line that is fitted to the measured shifts of 12 sites. It misses those by nearly a fifth of their range, so the shift isn't given as a value."]}, "run_times": {"this_property": ["r²SCAN single point with electric field gradients (10 atoms, 1,620 k-points): 5.5 min on 4 vCPUs (Intel Xeon).", "r²SCAN single point with electric field gradients on a coarser k-mesh as a check (10 atoms, 768 k-points): 34 s on 4 vCPUs (Intel Xeon).", "r²SCAN single point (10 atoms, 384 k-points): 53 s on 4 vCPUs (AMD EPYC).", "Together these used 28 vCPU-minutes."]}}